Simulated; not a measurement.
{"formula": "Sr2Ir3AuGa4", "space_group": "P-4m2", "property": "plasma frequency and Fermi velocity", "method": {"name": "r²SCAN", "program": "The DFT code and BoltzTraP2 26.3.1", "known_error": "In our tests on 28 metals, its plasma frequencies missed the measured ones by 13% in the median and were mostly too high, most of all in the magnets Fe and FeSn, at 1.7 and 2.6 times the measured."}, "notes": ["BoltzTraP2 interpolated the bands from 115 irreducible k-points. The sums over the Fermi surface are at 300 K, without spin–orbit coupling. The plasma frequency is Drude's, unscreened. All electrons are taken to have one mean free path λ, which isn't calculated. Correlations that make electrons heavier are left out."], "structure": {"cell": {"a": 4.312, "c": 10.447}, "sites": [["Sr", "2g", 0, 0.5, 0.2525], ["Ir", "1a", 0, 0, 0], ["Ir", "2g", 0, 0.5, 0.6267], ["Au", "1b", 0.5, 0.5, 0], ["Ga", "1c", 0.5, 0.5, 0.5], ["Ga", "1d", 0, 0, 0.5], ["Ga", "2g", 0, 0.5, 0.8664]], "relaxed_in": "r²SCAN", "starting_structure": "a calculated one from the Alexandria database"}, "values": {"plasma_frequency_eV": 3.86, "rms_fermi_velocity_1e5_m_per_s": 5.01, "resistivity_times_mean_free_path_1e-16_ohm_m2": 17.1, "lowest_plasma_frequency_eV": 3.3, "highest_plasma_frequency_eV": 4.11, "resistivity_times_mean_free_path_along_best_axis_1e-16_ohm_m2": 14.6, "resistivity_times_mean_free_path_along_worst_axis_1e-16_ohm_m2": 26.1}, "ground_state": {"method": "r²SCAN", "program": "dft", "energy_above_hull_meV_per_atom": 70, "magnetic_order": "none"}, "notes_on_the_results": {"notes": ["The plasma frequency is 4.11 eV in the ab plane and 3.30 along c, with a root mean square of 3.86. On their own k-mesh, these sums have 0.44 states per eV and atom at the Fermi level.", "The resistivity times λ is 14.6 × 10⁻¹⁶ Ω m² in the ab plane and 26.1 along c, with a harmonic mean of 17.1."]}, "run_times": {"this_property": ["r²SCAN single point with band energies (10 atoms, 256 k-points, bands at 50 k-points): 40 s on 4 vCPUs (AMD EPYC).", "r²SCAN single point with band energies, 2 runs (10 atoms, 256 k-points): 20 s (bands at 115 k-points) and 40 s (bands at 320 k-points) on 16 vCPUs (AMD EPYC).", "BoltzTraP2, band interpolation and Boltzmann transport, 2 runs (10 atoms, 10 bands): 5 s (50 irreducible k-points) and 6 s (115 irreducible k-points) on 4 vCPUs (AMD EPYC).", "Together these used 19 vCPU-minutes."]}}